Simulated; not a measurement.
{"formula": "SrRh2(SeO3)4", "space_group": "P2/m", "property": "lattice thermal conductivity", "of": {"temperature_K": 600}, "method": {"name": "the phonons' Boltzmann equation with three-phonon, four-phonon and isotope scattering, and wave-like tunnelling between branches, on forces from r²SCAN", "program": "The DFT code, phono3py 4.13 and FourPhonon 1.3, with our own scripts for the force constants", "known_error": "In our test of r²SCAN near 300 K on 7 crystals with such strongly damped phonons, it was typically a factor of 1.4 from the measured value, and mostly too low."}, "notes": ["The crystal is taken as perfectly ordered, and any mixing of its elements on one kind of site, as in a solid solution, would usually lower the conductivity, and greatly if their masses differ widely.", "The conductivity is a mean over directions, for the perfect lattice as it is at 0 K, whether or not that survives to this temperature.", "The force constants were fitted to the forces in 74 randomly displaced supercells, with Born charges found by perturbation theory with r²SCAN.", "The strongest bonds set the cubic forces' share, which says little of a loosely held atom.", "The carriers' medians are weighted by the heat that each mode carries, and that of the free path needn't be the product of the other two. These medians follow whichever modes still carry the heat, so more scattering can raise them.", "Branches are counted from the lowest at each wavevector.", "The phonons' mesh has 343 wavevectors, and a listed mode's share of the heat is that of all its equivalent wavevectors together. The modes nearest Γ also stand for the longer waves that the mesh misses, so their shares, and those of the lowest frequencies, depend on the mesh. The four-phonon rates are sampled at random, so the lifetime and share of a mode that is scattered mostly that way can be far off.", "Tunnelling between branches is in the conductivity, and is left out of the shares of the heat and of the medians.", "An element's sites are numbered in the order in which the structure lists them.", "Wavevectors q are in the reciprocal axes of the conventional cell.", "The remaining notes are on the crystal's structure and ground state.", "In our tests on compounds of Rh, Ir, Pd, Pt or Au with oxygen or a halogen, the gap in r²SCAN was typically 30 to 50% narrower than HSE06's, which may itself be too wide."], "caution": "Some of these results are doubtful; see the notes after them.", "structure": {"cell": {"a": 7.026, "b": 5.383, "c": 7.021, "beta": 91.63}, "sites": [["Sr", "1a", 0, 0, 0], ["Rh", "1c", 0, 0, 0.5], ["Rh", "1e", 0.5, 0.5, 0], ["Se", "2m", 0.4176, 0, 0.7746], ["Se", "2n", 0.213, 0.5, 0.3995], ["O", "2m", 0.2829, 0, 0.5702], ["O", "2n", 0.4144, 0.5, 0.2734], ["O", "4o", 0.0785, 0.2587, 0.3026], ["O", "4o", 0.314, 0.2335, 0.9071]], "relaxed_in": "r²SCAN", "starting_structure": "a guess, made by putting other elements into another crystal's structure, and relaxing or resizing it with learned potentials"}, "values": {"conductivity_W_per_m_K": 2.5, "conductivity_by_axis_W_per_m_K": {"a": 2.2, "b": 3.1, "c": 2.1}, "principal_conductivities_W_per_m_K": [2.0, 2.3, 3.1], "isotopically_pure_conductivity_W_per_m_K": 2.5, "conductivity_in_100_nm_grains_W_per_m_K": 2.1, "conductivity_by_axis_within_one_100_nm_grain_W_per_m_K": {"a": 1.8, "b": 2.8, "c": 1.7}, "frequency_below_which_heat_is_carried_in_100_nm_grains_cm-1": {"50%": 68, "90%": 236}, "percent_of_heat_by_the_lowest_three_branches_in_100_nm_grains": 55, "lattice_thermal_diffusivity_mm2_per_s": 0.91, "isochoric_heat_capacity_MJ_per_m3_K": 2.72, "heat_carriers": {"median_free_path_nm": 11, "median_speed_km_per_s": 2.6, "median_lifetime_ps": 3.8, "percent_of_heat_capacity_that_carries_half_the_heat": 0.93}, "frequency_below_which_heat_is_carried_cm-1": {"50%": 58, "90%": 226}, "percent_of_heat_by_frequency_cm-1": {"0 to 50": 38, "50 to 100": 33, "100 to 150": 12, "150 to 200": 4, "200 to 250": 6, "250 to 300": 2, "over 300": 5}, "percent_of_heat_by_branch": {"1": 14, "2": 26, "3": 22, "4": 3, "5": 2, "6": 3, "7 to 57": 29}, "modes_that_carry_the_most_heat": [{"branch": 3, "at": "q = (0, 0, 1/7)", "equivalent_wavevectors": 2, "frequency_cm-1": 28, "speed_km_per_s": 4.2, "lifetime_ps": 30, "percent_of_heat": 3.9}, {"branch": 3, "at": "q = (1/7, 0, 0)", "equivalent_wavevectors": 2, "frequency_cm-1": 31, "speed_km_per_s": 4.6, "lifetime_ps": 24, "percent_of_heat": 3.8}, {"branch": 2, "at": "q = (0, 0, 1/7)", "equivalent_wavevectors": 2, "frequency_cm-1": 21, "speed_km_per_s": 3.3, "lifetime_ps": 35, "percent_of_heat": 2.8}, {"branch": 3, "at": "q = (0, 1/7, 0)", "equivalent_wavevectors": 2, "frequency_cm-1": 53, "speed_km_per_s": 5.7, "lifetime_ps": 7.8, "percent_of_heat": 2.7}, {"branch": 3, "at": "q = (0, 1/7, 1/7)", "equivalent_wavevectors": 4, "frequency_cm-1": 58, "speed_km_per_s": 5.0, "lifetime_ps": 6.2, "percent_of_heat": 2.5}, {"branch": 2, "at": "q = (1/7, 0, 0)", "equivalent_wavevectors": 2, "frequency_cm-1": 23, "speed_km_per_s": 3.5, "lifetime_ps": 23, "percent_of_heat": 2.1}, {"branch": 3, "at": "q = (1/7, 0, −1/7)", "equivalent_wavevectors": 2, "frequency_cm-1": 45, "speed_km_per_s": 4.6, "lifetime_ps": 12, "percent_of_heat": 1.8}, {"branch": 3, "at": "q = (1/7, 1/7, 0)", "equivalent_wavevectors": 4, "frequency_cm-1": 57, "speed_km_per_s": 5.3, "lifetime_ps": 3.8, "percent_of_heat": 1.6}], "heat_capacity_weighted_anharmonic_linewidth_percent_of_frequency": 4.5, "cubic_forces_at_classical_thermal_displacements_percent_of_harmonic": 21, "four_phonon_percent_of_heat_carrying_phonons_scattering": 21, "tunnelling_percent_of_conductivity": 19}, "ground_state": {"method": "r²SCAN", "program": "dft", "energy_above_hull_meV_per_atom": 0, "magnetic_order": "none"}, "notes_on_the_results": {"notes": ["The direction of the lowest principal value lies 40° from the normal to a and b.", "The conductivity would be 31% higher without four-phonon scattering, and 1% lower in the relaxation-time approximation.", "Our own correction for the longest sound waves, which phono3py's mesh samples poorly, gives 11% of the conductivity.", "The grains' walls are taken to scatter every phonon. The conductivity in grains includes 0.47 W/(m K) of tunnelling, which was calculated again with the walls' scattering added to the modes' widths. The values by axis within one grain include tunnelling.", "Tunnelling isn't calculated again for the mean values without four-phonon scattering and with one isotope of each element, but is held at 0.46 W/(m K).", "By the fitted force constants, the lowest optical mode at Γ is 57 cm⁻¹, with 68% of its kinetic energy on O (59% on O4) and 32% on Se (32% on Se1); and the lowest mode of the waves that double the cell, at q = (1/2, 0, 0), is 20 cm⁻¹, with 55% of its kinetic energy on O (33% on O4 and 11% on O3), 27% on Se (20% on Se2) and 16% on Rh (16% on Rh1). Under 40 cm⁻¹ the fit can be off by tens of cm⁻¹, and can hide a weak instability. A mode can be low because its atoms are heavy, so these shares needn't show which atom is held most loosely. But a separate calculation by frozen waves gave 31 cm⁻¹ for the lowest mode of the waves that double the cell. So at least one of the two calculations is off there, and the conductivity may be too.", "At 600 K its phonons are strongly damped. Heat then also shifts their frequencies, which is left out, and can change the value by a third or more.", "A separate calculation of its harmonic spectrum, by frozen waves, found no imaginary mode at its own wavevectors."]}, "run_times": {"this_property": ["Drawing of randomly displaced supercells: 3 s on 4 vCPUs (AMD EPYC).", "r²SCAN single point, 78 runs: from 6 s (57 atoms, 2×2×2 k-mesh) to 36 s (95 atoms, 12 k-points) on 16 vCPUs, summing to 25 min.", "r²SCAN DFPT permittivity and Born charges with their ground state (19 atoms, 54 k-points, further k-points of its own for the field's response): 47 s on 16 vCPUs (AMD EPYC).", "phono3py and FourPhonon, phonon Boltzmann transport with three-phonon scattering and randomly sampled four-phonon processes, after a fit of force constants to given forces (19 atoms, 343 three-phonon q-points): 5.3 min on 16 vCPUs (AMD EPYC).", "Together these used 8.3 vCPU-hours."]}}